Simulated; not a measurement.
{"formula": "LiGaI4", "space_group": "P2_1/c", "property": "Bader charges", "method": {"name": "r²SCAN+rVV10, with Bader's analysis of the density", "program": "our DFT code", "known_error": "In our tests on over 100 crystals, our DFT code's and VASP's mean charges of an element differed by 0.01 e in the median, and by about 0.3 e at most, in perchlorates, where our DFT code's match a calculation with all the electrons."}, "notes": ["Sites are numbered by element in the order of the structure's list, and are given only where an element's atoms differ by 0.05 e or more.", "A Bader charge is not an oxidation state: in a salt it's usually smaller, and in an alloy it also counts how the atoms share the space.", "Our own script averages the atoms' charges, and gives any maximum of the density on a bond between two like atoms of a non-metal or metalloid to those atoms.", "The values leave out spin–orbit coupling.", "The remaining notes are on the crystal's structure and ground state.", "The gap of a halide in r²SCAN+rVV10 is typically 25 to 35% too narrow, by our tests.", "With spin–orbit coupling a gap in r²SCAN+rVV10 is usually too narrow, so it needn't be nearer the real one than the gap without."], "caution": "The crystal's structure or ground state is in some doubt; see the notes after the results.", "structure": {"cell": {"a": 8.031, "b": 7.328, "c": 14.659, "beta": 92.67}, "sites": [["Li", "4e", 0.1465, 0.0071, 0.3776], ["Ga", "4e", 0.2974, 0.1743, 0.5986], ["I", "4e", 0.0623, 0.1727, 0.1866], ["I", "4e", 0.1892, 0.6537, 0.0674], ["I", "4e", 0.3129, 0.1704, 0.9436], ["I", "4e", 0.4313, 0.6859, 0.8053]], "relaxed_in": "r²SCAN+rVV10", "starting_structure": "a calculated one from the Materials Project"}, "values": {"mean_charges_e": {"Li": 0.91, "Ga": 1.05, "I": -0.49}, "charges_of_unlike_sites_e": {"I1": -0.52, "I2": -0.52, "I3": -0.46, "I4": -0.46}, "mean_basin_volumes_Å3": {"Li": 4.2, "Ga": 15.3, "I": 48.9}}, "ground_state": {"method": "r²SCAN+rVV10", "program": "our DFT code", "energy_above_hull_meV_per_atom": 0, "magnetic_order": "none"}, "notes_on_the_results": {"notes": ["The remaining notes are on the crystal's structure and ground state.", "The ground state's band edges weren't searched for again with spin–orbit coupling, so its gap with that may be too wide."]}, "run_times": {"this_property": ["Our DFT code, r²SCAN+rVV10 single point with Bader charges (24 atoms, 48 k-points): 37 s on 16 vCPUs (AMD EPYC)."]}}